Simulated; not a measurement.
{"material": "amorphous Fe₈₈P₁₂", "nominal_atomic_percent": {"Fe": 88.0, "P": 12.0}, "how_its_cells_were_made": "The learned potential PET-OMat-S 1.0 cooled 4 melts of about 100 atoms (starting temperature 1600 to 1700 K) at 18 K/ps, with its pressure corrected to DFT's, to 45% of their starting temperature, and then to 300 K in a few ps. VASP, in r²SCAN at one k-point, with collinear spin from a ferromagnetic start, then relaxed each glass's atoms and volume at 0 K. So fast a quench leaves more disorder than a real glass has, and the composition may really crystallise or unmix.", "cell": "Number 3 of 4. One cell's values scatter about the glass's.", "atoms_in_the_cell": {"Fe": 88, "P": 12}, "structure": {"method": "A learned potential's quench, relaxed in r²SCAN by VASP.", "cubic_cell_side_angstrom": 10.657, "positions_angstrom": {"Fe": [[8.97, 8.59, 1.64], [10.64, 8.82, 3.49], [9.13, 8.74, 9.31], [7.16, 3.47, 5.08], [8.74, 3.08, 1.25], [6.61, 3.16, 2.49], [4.39, 2.63, 3.65], [5.72, 10.48, 10.48], [3.95, 4.86, 7.49], [8.52, 5.81, 1.72], [10.45, 0.82, 0.53], [0.16, 2.46, 2.67], [1.88, 10.15, 5.14], [10.23, 5.53, 8.61], [3.79, 9.92, 1.22], [7.69, 0.32, 9.18], [0.75, 3.62, 7.66], [7.21, 2.37, 7.94], [8.81, 4.01, 7.07], [10.08, 5.73, 6.1], [5.2, 1.19, 1.74], [4.72, 5.28, 2.7], [6.57, 8.69, 8.62], [3.88, 5.82, 0.58], [0.4, 10.02, 7.06], [3.88, 8.81, 5.39], [10.46, 7.75, 7.54], [5.81, 6.12, 9.17], [2.3, 7.99, 0.58], [0.99, 9.38, 9.3], [5.17, 6.9, 6.87], [1.74, 5.82, 7.12], [6.87, 8.38, 6.02], [3.66, 9.36, 9.44], [10.31, 0.46, 4.88], [6.42, 7.04, 1.71], [3.31, 6.45, 5.11], [5.61, 7.13, 4.25], [7.92, 6.83, 10.21], [8.07, 6.79, 7.67], [1.09, 7.55, 5.33], [2.49, 8.23, 7.28], [4.47, 3.36, 0.98], [8.57, 1.92, 3.45], [1.32, 5.69, 0.09], [9.02, 4.3, 3.74], [2.3, 4.08, 1.92], [5.29, 2.7, 6.46], [6.14, 9.46, 2.16], [6.27, 0.1, 6.36], [3.8, 0.03, 3.46], [3.48, 6.75, 9.07], [3.79, 1.39, 10.13], [3.83, 1.03, 5.7], [1.41, 1.56, 6.43], [9.98, 6.52, 3.76], [5.14, 4.84, 5.12], [2.01, 1.94, 4.07], [7.71, 0.68, 1.44], [6.44, 4.74, 7.22], [2.63, 1.75, 1.58], [10.3, 2.94, 5.31], [8.08, 10.07, 4.24], [7.87, 7.75, 3.57], [0.95, 4.78, 4.42], [1.37, 10.62, 2.54], [9.31, 8.18, 5.52], [8.09, 1.44, 5.78], [9.82, 1.65, 7.33], [7.74, 4.47, 9.28], [8.55, 9.93, 7.04], [5.23, 0.88, 8.33], [9.24, 2.45, 9.58], [5.18, 3.58, 9.15], [6.38, 4.83, 0.62], [5.09, 7.99, 0.06], [3.24, 2.41, 7.91], [7.62, 6.03, 5.45], [6.25, 1.14, 4.0], [2.77, 10.63, 7.65], [4.13, 7.78, 2.46], [6.58, 2.27, 10.56], [0.03, 4.83, 2.01], [1.26, 1.5, 9.12], [2.79, 3.52, 5.85], [2.01, 6.43, 2.78], [0.66, 3.19, 0.2], [2.75, 3.87, 9.83]], "P": [[1.26, 7.2, 9.08], [2.36, 8.64, 3.5], [6.92, 5.38, 3.36], [9.94, 0.18, 8.99], [1.96, 10.58, 0.2], [9.61, 4.77, 10.6], [3.1, 4.5, 3.93], [5.77, 9.51, 4.33], [9.7, 0.05, 2.58], [7.33, 8.98, 0.19], [4.75, 9.3, 7.41], [0.08, 7.15, 1.63]]}}, "density": {"method": "The volume that VASP's r²SCAN gave after the learned potential's quench.", "known_error": "Against 31 measured amorphous metals it was 3% high on average, and its root-mean-square error in a change was 9%.", "g_per_cm3": 7.25}}